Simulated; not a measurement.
{"formula": "HfCuGa2", "space_group": "Cmcm", "property": "optical response and colour of a metal", "method": {"name": "r²SCAN", "program": "dft", "known_error": "In our tests on 21 metals, its reflectance near 633 nm missed the measured one by 4 percentage points in the median, but by 19 to 28 in copper, TiN and AuAl₂, and in an earlier test by 38 in VN."}, "notes": ["The spectrum is that of independent particles, without local fields or spin–orbit coupling. The free electrons' damping isn't calculated, but taken as 0.1 eV. The transitions between bands are smeared by 0.1 eV, and their lifetimes, which would smooth peaks and dips, are left out.", "A reflectance is a flat surface's at normal incidence, and the colour is that of its mirror reflection in daylight. They and ε are means over polarisations. The film is free-standing and has that mean ε, and the sunlight is AM1.5G. The sphere is far smaller than the wavelength, and a value for a range is a mean over photon energy. The dip is the lowest clear local minimum from 390 to 750 nm, and its place is only rough.", "r²SCAN puts the filled d bands of Cu too high, so any transitions from them begin too low, in a true metal by some tenths of an eV.", "The lowest plasmon is taken as the first energy at which ε₁ rises through zero with an ε₂ under 2, or under 5 if that zero is sharp. The strongest peak of energy loss can lie far higher. Over 8 eV ε₁ often grazes zero, so the plasmon can be many eV wide, and another zero could have counted. Its energy hasn't been tested against measurement."], "structure": {"cell": {"a": 3.978, "b": 9.896, "c": 6.358}, "sites": [["Hf", "4c", 0, 0.0733, 0.25], ["Cu", "4c", 0, 0.7879, 0.25], ["Ga", "8f", 0, 0.3752, 0.0519]], "relaxed_in": "r²SCAN", "starting_structure": "a calculated one from the Alexandria database"}, "values": {"unscreened_plasma_energy_of_free_electrons_eV": 3.87, "least_unscreened_plasma_energy_over_polarisations_eV": 3.61, "polarisation_of_plasmon_and_onset": "along b", "lowest_plasmon_eV": 14.9, "interband_onset_eV": null, "reflectance_percent": {"450 nm": 51, "550 nm": 48, "633 nm": 51, "650 nm": 52}, "permittivity_at_633_nm": {"ε1": 4.7, "ε2": 21}, "dip_in_reflectance": {"wavelength_nm": 520, "reflectance_percent": 47}, "interband_ε2": {"0.5 eV": 50, "0.75 eV": 40, "1 eV": 31, "1.25 eV": 23, "1.5 eV": 22, "2 eV": 21, "3 eV": 18, "5 eV": 14}, "colour_CIELAB": {"L*": 75, "a*": 4, "b*": -2, "C*": 4}, "sunlight_absorbed_by_an_opaque_piece_percent": 46, "daylight_through_a_10_nm_film_percent": 24, "width_of_hyperbolic_range_eV": 0.0, "absorption_of_a_small_sphere_in_water_um2_per_um3": {"400 to 700 nm": 11, "700 to 1350 nm": 5.4}, "mean_interband_ε2_from_800_to_2500_nm": 32}, "ground_state": {"method": "r²SCAN", "program": "dft", "energy_above_hull_meV_per_atom": 48, "magnetic_order": "none"}, "notes_on_the_results": {"notes": ["The free electrons' plasma energy is 3.87 eV (4.0 along a, 4.0 along b and 3.6 along c). The plasmon is given for light polarised along b, where the crystal conducts best. That polarisation's ε₁ first rises through zero at 0.70 eV, but with an ε₂ of 49 that is too damped to count as a plasmon. The lowest zero that is sharp, or has little loss, is the plasmon at 14.90 eV.", "For light polarised along b, the ε₂ of the transitions between bands is already over 1 at 0.3 eV, the lowest energy that is looked at, so no onset is given. A clear window, in which it stays under 1 just above the plasmon, is looked for only where the plasmon lies under 5 eV.", "At 633 nm, depending on the polarisation, it reflects 48% along a, 51% along b and 55% along c, a contrast of 7 points.", "The absorption of a small sphere of it in water has no strong, clear peak between 0.5 and 5 eV, but rises to 38 μm² per μm³ by 5 eV. The sphere's plasmon needs ε₁ near −3.5 and a small ε₂.", "From 3.20 eV to 4.58 eV, ε₁ is negative for one polarisation and positive for another, and that is the widest of several such stretches. But to count as hyperbolic it has to be larger in size than ε₂ in both, and no such range is 0.05 eV wide. Within that stretch it comes nearest at 3.64 eV, where ε is 3.8 + 17i along a, −1.6 + 15i along b and −3.1 + 16i along c.", "The remaining notes are on the crystal's structure and ground state.", "Another structure of this formula, one from OQMD in space group P4/mmm, lies 39 meV per atom below the crystal."]}, "run_times": {"this_property": ["r²SCAN single point with independent-particle optics (8 atoms, 540 k-points, 270-point k-mesh for the optics, 121 bands, k·p interpolation between the k-points): 2.2 min on 4 vCPUs (Intel Xeon)."]}}